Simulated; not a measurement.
{"formula": "LuBi(BO3)2", "space_group": "R-3", "property": "point defect", "of": {"defect": "Sn on Bi's site"}, "method": {"name": "r²SCAN supercell at one k-point, searched from several starting structures in PBEsol, relaxed in VASP, given its energies by single points in our DFT code, corrected for its size, and set against HSE06's band edges", "program": "VASP 6.6.1 for the supercells' structures, with our DFT code for their energies, our DFT code for the band edges and the permittivity, and pydefect 0.10.1 for the correction", "known_error": "Twenty donors' levels were 0.15 eV from measured ones on average, but the seven deeper than 0.1 eV were 0.4 off and the worst 1.4; formation energies were 0.5 eV off for Schottky and Frenkel pairs, nearly all in halides, and a like calculation of neutral oxygen vacancies was 0.8 eV off. All those tests but the oxygen vacancies' had VASP's energies for the supercells, and not our DFT code's. The cells weren't relaxed again in our DFT code, which would usually change the energies only slightly. A capture's relaxation and emission peak are more sensitive to that."}, "notes": ["Charges from +1 to −1 were calculated, in a supercell of 60 atoms whose images lie 9.5 Å apart. There, at one mean-value k-point, away from Γ, VASP relaxed nine defect structures with PBEsol, and then, with r²SCAN, the best at each charge that the defect held. A relaxation stops, often at its first step in the second functional, once it is predicted to gain under 4 meV more in the first or 8 meV in the second, and that gain is counted. One that runs out of steps may have up to 50 meV left. The size correction (after Kumagai and Oba) uses a static permittivity of 17.0 to 19.6 by axis.", "Only the nearest neighbours are listed, so longer bonds may be left out. In such a compound of Bi, HSE06's gap may be too wide as well as too narrow, and the levels' depths err with it. The edges' error also passes into the formation energies of charged states, and of those with a shallow or localised carrier.", "The remaining notes are on the crystal's structure and ground state.", "With spin–orbit coupling a gap in r²SCAN is usually too narrow, so it needn't be nearer the real one than the gap without."], "structure": {"cell": {"a": 5.025, "c": 16.617}, "sites": [["Lu", "3a", 0, 0, 0], ["Bi", "3b", 0, 0, 0.5], ["B", "6c", 0, 0, 0.2528], ["O", "18f", 0.0215, 0.2844, 0.7473]], "relaxed_in": "r²SCAN", "starting_structure": "a calculated one, made by putting other elements into a structure from the Materials Project or the Crystallography Open Database and relaxing it with the learned potential PET-OMat"}, "values": {"host_band_gap_eV": 5.25, "stable_charges": [1, -1], "transition_levels": [{"charges": "+1/-1", "above_valence_band_eV": 2.76, "below_conduction_band_eV": 2.49}], "formation_energy_with_fermi_level_at_valence_band_top_eV": {"+1": -1.24, "0": 1.9, "-1": 4.29}, "formation_energy_with_fermi_level_in_mid_gap_eV": 1.39, "growth_for_these_energies": {"favours_the_defect": "most", "chemical_potentials_from_elements_at_0_K_eV": {"Sn": -1.27, "Bi": 0.0}, "in_equilibrium_with": ["the phases into which the crystal would decompose, in its place", "elemental Bi", "solid Bi₄O₃(BO₃)₂ from the Materials Project", "solid Bi₃B₅O₁₂ from the Materials Project", "solid Bi₂Sn₂O₇ from OQMD"]}, "capture_of_a_carrier": {"charge_before": 0, "captures": "electron", "zero_phonon_line_eV": 2.86, "relaxation_energy_eV": 1.44, "mean_phonon_energy_meV": 66, "huang_rhys_factor": 22.0, "classical_barrier_to_nonradiative_capture_eV": 0.35, "emission_peak_if_radiative_eV": 1.42, "emission_width_at_300_K_eV": 0.78}}, "ground_state": {"method": "r²SCAN", "program": "our DFT code", "energy_above_hull_meV_per_atom": 11, "magnetic_order": "none"}, "notes_on_the_results": {"notes": ["Aligned by the mean electrostatic potential, HSE06's valence-band top lies 0.61 eV below r²SCAN's, and its conduction-band bottom 0.27 eV above r²SCAN's, whose gap is 4.37 eV with the supercell's settings. These values leave out spin–orbit coupling, which narrows the ground state's gap by 0.92 eV. Unless it is said below, a deep level stays put while those edges move, so its depth changes by that edge's shift.", "The formation energies and levels are from single points in our DFT code with r²SCAN, at the same k-point, on the structures that VASP relaxed: the perfect cell's and the defect's at charges of +1, 0 and −1. The elements' energies are our DFT code's too, as the chemical potentials are. The structures, the spins, the orbitals that decide which states count and the relaxation that follows a capture are VASP's. So are r²SCAN's own gap and band edges above, and the energy by which the perfect crystal traps a carrier, which therefore compares only roughly with the energies here.", "The level (+1/−1) takes more than one electron at once (negative U), and there the charge 0 lies 0.38 eV higher.", "At a charge of −1, it has 6 O at 2.49 Å, where Bi had 6 O at 2.39 Å. At a charge of +1, it has 6 O at 2.10 to 2.14 Å, where Bi had 6 O at 2.39 Å.", "These energies put the crystal 11 meV per atom above its competing phases of other formulas, which is within the functional's error, so it is taken as level with them, which narrows the chemical potentials' range or fixes them.", "At a charge of 0 the defect can capture an electron from the conduction-band bottom, which frees 2.86 eV. The atoms then move, by 3.3 amu^½ Å in mass-weighted distance, and give 1.44 eV to phonons, so the emission peaks at 1.42 eV. Of that relaxation, 0.43 eV is the correction for the cell's size, mostly for the ions' polarisation beyond it. The motion and its forces are only those within the cell. By the forces that set off that motion, the phonons' mean energy is 66 meV, and so the Huang–Rhys factor is 22. That makes the band 0.73 eV wide at half its height in the cold, and 0.78 eV at 300 K. The two states' parabolas cross 0.35 eV up, which is the classical barrier to capture without light. Any error in HSE06's gap passes into these energies. This capture is at the level (0/−1), 2.39 eV above the valence-band top and 2.86 eV below the conduction-band bottom. That isn't among the levels above, since the state at a charge of 0 misses being stable by 0.38 eV where it comes nearest. In that state, with one unpaired electron and 41% of the atoms' spin on one Sn, it has 6 O at 2.31 Å, where Bi had 6 O at 2.39 Å. Stiff modes rule the phonons' mean energy, so the Huang–Rhys factor is a lower bound. The electron is taken from its band's edge, though by this method it first traps itself in this crystal, by 1.15 eV, which would lower the zero-phonon line by as much. In our tests in GaN, this method's emission peaks were 0.15 to 0.9 eV too low.", "O₂ is taken as no richer than at 1000 K and 1 bar, and all else is at 0 K. With the Fermi level less than 1.24 eV above the valence-band top, or less than 0.96 eV below the conduction-band bottom, its energy is below zero, so it would form until it had pushed the Fermi level back.", "The remaining notes are on the crystal's structure and ground state.", "Without spin–orbit coupling, a wide gap in r²SCAN of an oxide of Bi is typically within about 10% of the measured edge of absorption."]}, "run_times": {"this_property": ["Our DFT code, r²SCAN single point (10 atoms, 81 k-points): 4 s on 4 vCPUs (Intel Xeon).", "Our DFT code, HSE06 single point with band energies (10 atoms, 50 k-points, bands at 2 k-points): 34 s on 16 vCPUs (Intel Xeon).", "Our DFT code, r²SCAN single point with band energies (10 atoms, 196 k-points, bands at 4 k-points): 22 s on 4 vCPUs (Intel Xeon).", "Our DFT code, r²SCAN DFPT Γ-point phonons, permittivity and Born charges with their ground state (10 atoms, 81 k-points, further k-points of its own for the field's response): 17 s on 16 vCPUs (Intel Xeon).", "pydefect, finite-size charge corrections, 10 runs: 2 to 3 s each on 4 vCPUs, summing to 23 s.", "Our DFT code, r²SCAN single point, 4 runs (60 atoms, 1 k-point): from 16 s (charged cell) to 27 s (spin-polarised) on 4 vCPUs (Intel Xeon), summing to 77 s.", "Its runs, timed or not, include those on the perfect crystal, and any on an element, but not those behind its hull of competing phases."]}}